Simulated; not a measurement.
{"formula": "CoGa3", "space_group": "P4_2/mnm", "property": "lattice thermal conductivity", "of": {"temperature_K": 600}, "method": {"name": "the phonons' Boltzmann equation with three-phonon, four-phonon and isotope scattering but none by electrons, and wave-like tunnelling between branches, on forces from r²SCAN", "program": "The DFT code, phono3py 4.13 and FourPhonon 1.3, with our own scripts for the force constants", "known_error": "In our test on six metals, against the lattice's part in published calculations that have the electrons' scattering, three came within 15% and three were about 2 to 4 times too high, and four carbides and nitrides that we checked for their high values were 4 to 9 times too high."}, "notes": ["The conductivity is a mean over directions, for the perfect lattice as it is at 0 K, whether or not that survives to this temperature.", "The force constants were fitted to the forces in 68 randomly displaced supercells, without the long-range forces of Born charges, which need a gap.", "In r²SCAN the crystal has no gap, or one of under 0.1 eV. Heat that electrons carry, which is most of a good metal's, is left out, and so is their scattering of phonons. In our test, InAs, InSb and black phosphorus, whose calculated gaps are under 0.1 eV, came within 13% of their measured conductivities. Cu, TiC and θ-TaN came within 15% of the lattice's part in published calculations that have that scattering, but W was 4 times as high. Al was about 2 to 3.5 times as high as published even without it. TiN, HfN, TaC and NbC, which were checked for their high values, were 4 to 9 times as high as published lattice parts.", "The strongest bonds set the cubic forces' share, which says little of a loosely held atom.", "The carriers' medians are weighted by the heat that each mode carries, and that of the free path needn't be the product of the other two. These medians follow whichever modes still carry the heat, so more scattering can raise them.", "Branches are counted from the lowest at each wavevector.", "The phonons' mesh has 567 wavevectors, and a listed mode's share of the heat is that of all its equivalent wavevectors together. The modes nearest Γ also stand for the longer waves that the mesh misses, so their shares, and those of the lowest frequencies, depend on the mesh. The four-phonon rates are sampled at random, so the lifetime and share of a mode that is scattered mostly that way can be far off.", "Tunnelling between branches is in the conductivity, and is left out of the shares of the heat and of the medians.", "The grains' walls are taken to scatter every phonon. The values by axis within one grain have the bulk crystal's tunnelling.", "An element's sites are numbered in the order in which the structure lists them.", "The heat capacity and the diffusivity too are the vibrations' alone.", "The supercells' electrons are smeared by 0.2 eV, which weakens any anomaly that comes from the Fermi surface.", "Wavevectors q are in the reciprocal axes of the conventional cell."], "caution": "Some of these results are doubtful; see the notes after them.", "values": {"conductivity_W_per_m_K": 1.2, "conductivity_by_axis_W_per_m_K": {"a": 1.3, "b": 1.3, "c": 0.87}, "isotopically_pure_conductivity_W_per_m_K": 1.2, "conductivity_in_100_nm_grains_W_per_m_K": 1.1, "conductivity_by_axis_within_one_100_nm_grain_W_per_m_K": {"a": 1.2, "b": 1.2, "c": 0.81}, "frequency_below_which_heat_is_carried_in_100_nm_grains_cm-1": {"50%": 67, "90%": 250}, "percent_of_heat_by_the_lowest_three_branches_in_100_nm_grains": 41, "lattice_thermal_diffusivity_mm2_per_s": 0.43, "isochoric_heat_capacity_MJ_per_m3_K": 2.67, "heat_carriers": {"median_free_path_nm": 1.8, "median_speed_km_per_s": 2.0, "median_lifetime_ps": 1.3, "percent_of_heat_capacity_that_carries_half_the_heat": 1.4}, "frequency_below_which_heat_is_carried_cm-1": {"50%": 55, "90%": 232}, "percent_of_heat_by_frequency_cm-1": {"0 to 50": 48, "50 to 100": 18, "100 to 150": 9, "150 to 200": 10, "200 to 250": 7, "250 to 300": 6, "over 300": 2}, "percent_of_heat_by_branch": {"1": 22, "2": 17, "3": 10, "4": 2, "5": 2, "6": 2, "7 to 48": 46}, "modes_that_carry_the_most_heat": [{"branch": 1, "at": "q = (1/9, 0, 0)", "equivalent_wavevectors": 4, "frequency_cm-1": 18, "speed_km_per_s": 2.9, "lifetime_ps": 30, "percent_of_heat": 6.9}, {"branch": 3, "at": "q = (1/9, 0, 0)", "equivalent_wavevectors": 4, "frequency_cm-1": 32, "speed_km_per_s": 5.1, "lifetime_ps": 8.6, "percent_of_heat": 6.0}, {"branch": 2, "at": "q = (1/9, 0, 0)", "equivalent_wavevectors": 4, "frequency_cm-1": 19, "speed_km_per_s": 3.0, "lifetime_ps": 15, "percent_of_heat": 3.7}, {"branch": 2, "at": "q = (1/9, 0, 1/7)", "equivalent_wavevectors": 8, "frequency_cm-1": 29, "speed_km_per_s": 2.8, "lifetime_ps": 7.8, "percent_of_heat": 3.2}, {"branch": 1, "at": "q = (1/9, 1/9, 0)", "equivalent_wavevectors": 4, "frequency_cm-1": 26, "speed_km_per_s": 2.9, "lifetime_ps": 16, "percent_of_heat": 3.1}, {"branch": 1, "at": "q = (1/9, 0, 1/7)", "equivalent_wavevectors": 8, "frequency_cm-1": 23, "speed_km_per_s": 2.0, "lifetime_ps": 13, "percent_of_heat": 2.9}, {"branch": 2, "at": "q = (0, 0, 1/7)", "equivalent_wavevectors": 2, "frequency_cm-1": 23, "speed_km_per_s": 3.0, "lifetime_ps": 11, "percent_of_heat": 1.7}, {"branch": 1, "at": "q = (0, 0, 1/7)", "equivalent_wavevectors": 2, "frequency_cm-1": 23, "speed_km_per_s": 3.0, "lifetime_ps": 11, "percent_of_heat": 1.7}], "heat_capacity_weighted_anharmonic_linewidth_percent_of_frequency": 7.4, "cubic_forces_at_classical_thermal_displacements_percent_of_harmonic": 25, "four_phonon_percent_of_heat_carrying_phonons_scattering": 24, "tunnelling_percent_of_conductivity": 35}, "structure": {"cell": {"a": 6.179, "c": 6.404}, "sites": [["Co", "4f", 0.1561, 0.1561, 0], ["Ga", "4c", 0, 0.5, 0], ["Ga", "8j", 0.3481, 0.3481, 0.2578]], "relaxed_in": "r²SCAN", "starting_structure": "a measured one from the Crystallography Open Database"}, "ground_state": {"method": "r²SCAN", "program": "dft", "energy_above_hull_meV_per_atom": 0, "magnetic_order": "none"}, "notes_on_the_results": {"notes": ["The conductivity would be 28% higher without four-phonon scattering, and unchanged in the relaxation-time approximation.", "Our own correction for the longest sound waves, which phono3py's mesh samples poorly, gives 9% of the conductivity.", "Tunnelling isn't calculated again for the mean values without four-phonon scattering, with one isotope of each element and in grains, but is held at 0.41 W/(m K).", "By the fitted force constants, the lowest optical mode at Γ is 47 cm⁻¹, with 100% of its kinetic energy on Ga (58% on Ga1 and 42% on Ga2); and the lowest mode of the waves that double the cell, at R, is 37 cm⁻¹, with 95% of its kinetic energy on Ga (50% on Ga1 and 45% on Ga2). Under 40 cm⁻¹ the fit can be off by tens of cm⁻¹, and can hide a weak instability.", "At 600 K its phonons are strongly damped. Heat then also shifts their frequencies, which is left out, and can change the value by a third or more.", "A separate calculation of its harmonic spectrum, by frozen waves, found no imaginary mode at its own wavevectors."]}, "run_times": {"this_property": ["Drawing of randomly displaced supercells: 2 s on 4 vCPUs (AMD EPYC).", "r²SCAN single point, 72 runs: from 24 s (48 atoms, 3×3×3 k-mesh) to 3.0 min (80 atoms, 48 k-points) on 16 vCPUs (AMD EPYC), summing to 74 min.", "phono3py and FourPhonon, phonon Boltzmann transport with three-phonon scattering and randomly sampled four-phonon processes, after a fit of force constants to given forces (16 atoms, 567 three-phonon q-points): 5.2 min on 16 vCPUs (AMD EPYC).", "Together these used 21 vCPU-hours."]}}